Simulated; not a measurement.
{"formula": "CsTcO4", "space_group": "Pnma", "property": "Seebeck coefficient against doping and temperature", "of": {"carriers": "holes"}, "method": {"name": "Boltzmann equation at a constant relaxation time, on HSE06's bands with spin–orbit coupling, as our own script fitted them to its levels and r²SCAN's", "program": "The DFT code and BoltzTraP2 26.3.1", "known_error": "In our only tests with gaps over 1 eV in r²SCAN, on three oxides and TiCoSb, whose gaps reach 2.2 eV, it fell short of all 14 measured coefficients, typically by a third. Our checks add no k-points between the lines that a note describes, so a value can occasionally be off by several times what they show, above all where many bands cross near an edge, as in a supercell."}, "notes": ["Each mass is that of one parabolic band with as many holes and the same conductivity or Seebeck coefficient.", "The values without an axis are for grains of all orientations side by side.", "While one sign of carrier conducts, the coefficient depends on how the relaxation time changes with energy, and not on its length. The second set of values has scattering in proportion to the density of states, which in doped crystals missed measurements by more, nearly always falling short, and sometimes had the wrong sign.", "Doping only moves the Fermi level in the static crystal's bands, which is crude at 10²¹ per cm³. Phonon drag and polarons are left out, and whether the crystal can be so doped or so heated isn't calculated.", "The remaining notes are on the crystal's structure and ground state.", "The gap in r²SCAN is typically 20 to 30% too narrow, by our tests."], "caution": "Some of these results are doubtful; see the notes after them.", "values": {"net_doping_per_cm3": [1e+18, 1e+19, 1e+20, 1e+21], "seebeck_coefficient_microvolt_per_K": {"300 K": [797, 599, 401, 210], "600 K": [874, 676, 477, 280], "900 K": [912, 713, 515, 317]}, "seebeck_coefficient_with_scattering_by_density_of_states_microvolt_per_K": {"300 K": [735, 537, 339, 148], "600 K": [840, 642, 444, 249], "900 K": [905, 707, 508, 313]}, "seebeck_coefficient_by_axis_microvolt_per_K": {"a": {"300 K": [820, 622, 425, 238], "600 K": [897, 699, 500, 303], "900 K": [924, 725, 527, 328]}, "b": {"300 K": [786, 588, 390, 197], "600 K": [858, 660, 462, 264], "900 K": [901, 703, 504, 307]}, "c": {"300 K": [null, null, null, null], "600 K": [null, null, null, null], "900 K": [null, null, null, null]}}, "conductivity_over_relaxation_time_1e18_per_ohm_m_s": {"300 K": [0.0019, 0.019, 0.18, 1.6], "600 K": [0.00098, 0.0098, 0.097, 0.92], "900 K": [0.0007, 0.007, 0.07, 0.68]}, "conductivity_over_relaxation_time_by_axis_1e18_per_ohm_m_s": {"a": {"300 K": [0.00074, 0.0074, 0.073, 0.67], "600 K": [0.00048, 0.0048, 0.047, 0.46], "900 K": [0.00037, 0.0037, 0.037, 0.36]}, "b": {"300 K": [0.0042, 0.041, 0.41, 3.6], "600 K": [0.0019, 0.019, 0.19, 1.8], "900 K": [0.0013, 0.013, 0.13, 1.3]}, "c": {"300 K": [null, null, null, null], "600 K": [null, null, null, null], "900 K": [null, null, null, null]}}, "fermi_level_below_the_valence_band_top_eV": {"300 K": [-0.19, -0.13, -0.07, -0.01], "600 K": [-0.44, -0.32, -0.2, -0.08], "900 K": [-0.7, -0.53, -0.35, -0.16]}, "conductivity_mass_in_electron_masses": {"300 K": [15, 15, 15, 17], "600 K": [29, 29, 29, 30], "900 K": [40, 40, 40, 41]}, "seebeck_mass_in_electron_masses": {"300 K": [11, 11, 11, 10], "600 K": [9.5, 9.5, 9.5, 9.4], "900 K": [8.5, 8.5, 8.5, 8.4]}, "highest_power_factor_over_relaxation_time_1e10_W_per_m_K2_s": {"300 K": 7.2, "600 K": 7.3, "900 K": 6.8}, "doping_at_that_power_factor_per_cm3": {"300 K": 1e+21, "600 K": 1e+21, "900 K": 1e+21}, "seebeck_coefficient_at_that_power_factor_microvolt_per_K": {"300 K": 210, "600 K": 280, "900 K": 317}, "gap_of_these_bands_eV": 5.09}, "structure": {"cell": {"a": 5.681, "b": 5.984, "c": 14.335}, "sites": [["Cs", "4c", 0.0286, 0.25, 0.1276], ["Tc", "4c", 0.4523, 0.25, 0.8812], ["O", "4c", 0.1289, 0.25, 0.522], ["O", "4c", 0.1616, 0.25, 0.9145], ["O", "8d", 0.0079, 0.0159, 0.684]], "relaxed_in": "r²SCAN", "starting_structure": "a calculated one from the Materials Project"}, "ground_state": {"method": "r²SCAN", "program": "dft", "energy_above_hull_meV_per_atom": 0, "magnetic_order": "none"}, "notes_on_the_results": {"notes": ["The holes are so heavy that they may hop rather than move in bands, which the calculation assumes.", "The bands are r²SCAN's, corrected by a fit to HSE06's own levels at 34 k-points. Near the edges the fit misses a point that is left out of it by about 1 meV, on average.", "The bands have a gap of 5.09 eV, against a gap of 4.04 eV in r²SCAN with spin–orbit coupling.", "The sums count the calculated bands' states within 1.2 eV of the band edges, with BoltzTraP2's limit on the Fermi function's argument (fd._FD_XMAX) set to 60. For the second set, our script finds the mean squared velocity at each energy in bins of 0.005 meV, on up to eight randomly shifted k-meshes.", "BoltzTraP2 interpolated the bands from 162 k-points that symmetry leaves distinct, and misses further points near the edges by about 2 meV. The crystal's lattice planes lie up to 14.3 Å apart, so each k-point near a band edge was put on a line of 16 across the zone, at right angles to those planes. As a check, the sums were repeated with lines of half as many, and with a Fourier series that is smoother from one line to the next, each time with other random shifts. That changes the given tables of Seebeck coefficients and conductivities by 5% or less, with a coefficient's size taken as at least 86 μV/K and at most 500. Any that it changes by over 5%, or doesn't give, is null, as is an axis's coefficient wherever its conductivity is. So is any mass or power factor that rests on one, or itself changes by over 10%, or whose best doping isn't settled.", "The highest power factor is sought among the dopings of 10¹⁷ to 10²¹ per cm³ that give the coefficient the carriers' own sign, and leave the Fermi level within 0.5 eV of the gap. At 300, 600 and 900 K it is still rising at one of those limits."]}, "run_times": {"this_property": ["r²SCAN+SOC single point with band energies, 3 runs (24 atoms, 18 k-points): from 17 s (bands at 24 k-points) to 41 s (bands at 39 k-points) on 16 vCPUs, summing to 82 s.", "Gaussian-process model of a hybrid's correction to the bands, 3 runs: 1 to 2 s each on 4 vCPUs, summing to 4 s.", "HSE06+SOC single point with band energies, 3 runs (24 atoms, 8 k-points, light settings): from 2.3 min (bands at 11 k-points) to 3.8 min (bands at 9 k-points) on 32 vCPUs, summing to 9.1 min.", "r²SCAN+SOC single point with band energies, 2 runs (24 atoms, 18 k-points): 1.9 min (bands at 69 k-points) and 2.1 min (bands at 68 k-points) on 16 vCPUs (Intel Xeon).", "BoltzTraP2, band interpolation and Boltzmann transport, 3 runs (24 atoms, 32 bands): from 35 s (162 irreducible k-points) to 38 s (90 irreducible k-points) on 4 vCPUs (AMD EPYC), summing to 1.8 min.", "Together these used 6.4 vCPU-hours."]}}